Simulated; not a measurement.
{"formula": "Fe3CoRh2", "space_group": "Cmmm", "property": "magnetocrystalline anisotropy and orbital moments", "method": {"name": "r²SCAN with spin–orbit coupling, in the projected form, by second variation, summed by tetrahedra, without the spins' canting", "program": "dft", "known_error": "On 20 ferromagnetic metals in our tests, given their measured structures and orders, it had the measured easy direction for 16 and the anisotropy constant within a factor of two for 10, but another order can reverse its sign. r²SCAN has no unique form for spins that can tilt. On 60 random magnets with small cells, in the DFT code but with smearing, older PAW data and coarser k-meshes, the spin–orbit part in its multicollinear form, which we trust less, differed from the projected form's by a median of 21%, and had the other sign for 6."}, "notes": ["The anisotropy is for 0 K, and includes the dipolar energy. We haven't tested the orbital moments against measurements.", "An element's sites are numbered as they come in the structure.", "The remaining notes are on the crystal's structure and ground state.", "r²SCAN puts the magnetic metals Cr, Fe and Co too low in energy beside many of their compounds, so one that has been made can seem unstable, most of all where that element is among its competing phases.", "r²SCAN can give a metal moments that are too large, or that the real one lacks, and can choose the wrong order."], "caution": "Some of these results are doubtful; see the notes after them.", "values": {"anisotropy_constant_MJ_per_m3": 0.0058, "anisotropy_energy_meV_per_magnetic_atom": 0.0007, "easy_axis": "c", "hard_axis": "b", "direction_is_clear_of_the_k_point_error": false, "spin_magnetisation_T": 2.07, "orbital_moments_μB": {"spins along c": {"Fe1": 0.066, "Fe2": 0.065, "Co": 0.064, "Rh1": 0.062, "Rh2": 0.063, "Rh3": 0.062}, "spins along a": {"Fe1": 0.066, "Fe2": 0.066, "Co": 0.064, "Rh1": 0.06, "Rh2": 0.062, "Rh3": 0.064}}}, "structure": {"cell": {"a": 4.157, "b": 12.492, "c": 5.908}, "sites": [["Fe", "4k", 0, 0, 0.2447], ["Fe", "8n", 0, 0.3299, 0.2384], ["Co", "4i", 0, 0.1662, 0], ["Rh", "2b", 0.5, 0, 0], ["Rh", "2c", 0.5, 0, 0.5], ["Rh", "4j", 0, 0.1664, 0.5]], "relaxed_in": "r²SCAN", "starting_structure": "a calculated one from the Alexandria database"}, "ground_state": {"method": "r²SCAN", "program": "dft", "energy_above_hull_meV_per_atom": 16, "magnetic_order": "ferromagnetic"}, "notes_on_the_results": {"notes": ["Spin–orbit coupling is added to the collinear state by second variation. In r²SCAN the spin moments within atomic spheres are Fe1 3.35, Fe2 3.31, Co 2.02, Rh1 1.05, Rh2 1.04, Rh3 1.04 μB. The magnetic atoms are taken to be those of Fe1, Fe2 and Co.", "The easiest direction comes out as c. Spins along a cost 0.0007 meV per magnetic atom more, and along b, the hardest, 0.0057. The barrier between the first two is K = 0.0058 MJ/m³, to within about 0.0337 from the k-points and how they are summed. K is too near its error, so which direction is easier isn't settled.", "In meV per magnetic atom, the energy along a less that along c is made of +0.0030 from spin–orbit coupling in second variation with smearing, +0.0005 from removing the smearing and −0.0029 from the dipolar fields between the atoms (without a sample's shape). Half the change in each element's spin–orbit energy is Fe −0.0088, Co −0.0014, Rh +0.0123. That splits what two elements cause together equally between them, and would add up to the first part if second order were exact.", "Orbital moments are means over a site's atoms, projected on orthogonalised (Löwdin) atomic orbitals, in second variation, and positive where parallel to the atom's spin.", "The anisotropy field 2|K|/M would be 0.0071 T and the hardness 0.04, but no field, magnetic hardness or energy product is given as a value, since K's sign isn't settled.", "The elements' parts nearly cancel, so second variation may be far off a self-consistent result.", "The dipolar part is summed over the spin density of the run without spin–orbit coupling. It leaves out each atom's field on itself, taking an atom to be all the points that lie nearest to it. With touching spheres as the atoms, it would be −0.0028 meV per magnetic atom, in place of −0.0029.", "In its projected form, r²SCAN sees the spin density only along the direction that is being tested, so a tilt of the spins away from that direction has no exchange field. Symmetry lets the spins cant when they lie along some of these directions. The projected form leaves out the energy of that canting, which can exceed the whole anisotropy, and reverse its sign.", "The finest k-mesh has 2,400 points. The directions' energies are summed on it by tetrahedra, which have no smearing but converge more slowly with the k-mesh. The density, the spin and orbital moments and the elements' shares have a Gaussian smearing of 0.1 eV. The PAW data and the cutoff, of 561 eV, are the defaults of the DFT code.", "The remaining notes are on the crystal's structure and ground state.", "The ground state leaves out spin–orbit coupling, which is strong on Rh, and can change or remove the moments, and with them the order and any gap."]}, "run_times": {"this_property": ["r²SCAN single point (12 atoms, 300 k-points, spin-polarised): 33 s on 8 vCPUs (Intel Xeon).", "NumPy and SciPy, dipolar sum over the spin density: 6 s on 8 vCPUs (Intel Xeon).", "r²SCAN single point with force-theorem magnetic anisotropy, continued from the converged state (12 atoms, 300 k-points, 2,400-point k-mesh for the non-self-consistent bands, spin-polarised): 5.9 min on 8 vCPUs (Intel Xeon).", "Together these used 52 vCPU-minutes."]}}